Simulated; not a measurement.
{"formula": "TiTa2Ir", "space_group": "P4_2/mmc", "property": "orbital make-up of the electronic states", "method": {"name": "r²SCAN, with Löwdin's projections of the states", "program": "our DFT code", "known_error": "In our tests on 61 crystals, our DFT code and VASP agreed within 0.05 eV on a centre and 1 point on a share nine times in ten, but another choice of orbitals often changes a share by 10 to 60% of itself, and typically moves a centre by 0.1 eV, or by 0.3 for an early metal's d and 0.7 for a metal's p."}, "notes": ["Our DFT code projects the states on free atoms' orbitals, made orthogonal by Löwdin's method, and our own script averages over energy, so counts and shares are approximate.", "A shell's centre is the mean energy of the middle 80% of its filled states, over all its element's atoms, and its marks are the means around their 10% and 90% points. Its count includes its share of the bonds, so a formally empty shell has one too.", "Energies are from the Fermi level, and states are counted down to −12 eV, or −17 for Ti 3d and Ta 5d. A shell may have gaps between its marks, so its centre is a mean and needn't be a level. Weight in a distant band can pull a mark far out, and the centre too.", "Densities of states are of both spins, and are converged to about 5%, except beside narrow peaks and in dips. Those at the Fermi level are averaged over about 0.1 eV, so beside a steep edge they take in its tail.", "The rest of the states lies in shells that aren't named, such as most elements' outer s, or in no orbital, as between the atoms. Most metals' empty p shells aren't projected on, so their neighbours' counts and shares take in part of that weight.", "These states are calculated without spin–orbit coupling, which would split Ir 5d and Ta 5d."], "caution": "The crystal's structure or ground state is in some doubt; see the notes after the results.", "structure": {"cell": {"a": 5.106, "c": 5.08}, "sites": [["Ti", "2e", 0, 0, 0.25], ["Ta", "4k", 0.2505, 0.5, 0.5], ["Ir", "2c", 0, 0.5, 0]], "relaxed_in": "r²SCAN", "starting_structure": "a calculated one from the Open Quantum Materials Database"}, "values": {"filled_shells": {"Ti 3d": {"electrons_per_atom": 2.9, "centre_eV": -1.63, "lower_mark_eV": -4.3, "upper_mark_eV": -0.4}, "Ta 5d": {"electrons_per_atom": 4.1, "centre_eV": -2.38, "lower_mark_eV": -4.9, "upper_mark_eV": -0.6}, "Ir 5d": {"electrons_per_atom": 7.8, "centre_eV": -3.46, "lower_mark_eV": -4.7, "upper_mark_eV": -1.6}}, "states_at_the_fermi_level_per_eV_per_atom": 0.56, "mean_states_per_eV_per_atom_in_ranges_from_the_fermi_level": {"−1.5 to 0 eV": 1.05, "−0.3 to 0 eV": 0.61, "0 to 0.3 eV": 0.47, "0 to 1.5 eV": 0.81}, "shares_at_the_fermi_level_percent": {"Ta 5d": 45, "Ti 3d": 27, "Ir 5d": 13, "the rest": 14}, "states_at_the_fermi_level_per_eV_per_atom_of_its_element": {"Ti 3d": 0.62, "Ta 5d": 0.51, "Ir 5d": 0.3}}, "ground_state": {"method": "r²SCAN", "program": "our DFT code", "energy_above_hull_meV_per_atom": 1, "magnetic_order": "antiferromagnetic", "kind_of_order_is_decided_in_this_method": false}, "notes_on_the_results": {"notes": ["Within 1.5 eV of the Fermi level the density of states, per eV and atom and averaged over about 0.1 eV, is highest (1.47) at −1.35 eV. It stays above half of that from −1.88 to −0.38 eV, which reaches beyond those 1.5 eV. Within 1.5 eV of the Fermi level it is lowest (0.42) at +0.15 eV.", "The remaining notes are on the crystal's structure and ground state.", "The magnetic order is undecided, since the lowest states are too close to rank with confidence. DFT often gives a metal weak moments that the real one lacks, so this one's may not be real."]}, "run_times": {"this_property": ["Our DFT code, r²SCAN single point with density of states (16 atoms, 175 k-points, 1,053-point k-mesh for the density of states, spin-polarised): 49 s on 16 vCPUs (Intel Xeon)."]}}